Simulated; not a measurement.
{"material": "amorphous In₅₀Si₃₀Zn₂₀ oxide", "nominal_atomic_percent": {"In": 19.61, "O": 60.78, "Si": 11.76, "Zn": 7.84}, "how_its_cells_were_made": "The learned potential PET-MAD-S 1.6 cooled 6 melts of about 102 atoms (starting temperature 3400 to 3900 K) at 74 to 86 K/ps, with its pressure corrected to DFT's, to 45% of their starting temperature, and then to 300 K in a few ps. VASP, in r²SCAN+rVV10 without spin, then relaxed each glass's atoms and volume at 0 K. Springs kept the hot anions from pairing. So fast a quench leaves more disorder than a real glass has, and the composition may really crystallise or unmix.", "cell": "Number 6 of 6. One cell's values scatter about the glass's.", "atoms_in_the_cell": {"In": 20, "O": 62, "Si": 12, "Zn": 8}, "structure": {"method": "A learned potential's quench, last relaxed in r²SCAN+rVV10 by our DFT code.", "cubic_cell_side_angstrom": 11.023, "positions_angstrom": {"In": [[4.86, 5.55, 8.0], [4.15, 10.66, 1.32], [6.79, 3.91, 10.55], [1.89, 0.86, 4.1], [8.85, 10.29, 7.46], [2.07, 0.41, 9.34], [0.47, 6.21, 10.72], [2.95, 3.94, 5.81], [3.05, 4.21, 10.27], [8.38, 1.58, 4.82], [10.02, 7.54, 2.22], [5.23, 6.95, 0.13], [5.89, 3.61, 5.02], [2.78, 9.53, 6.44], [9.72, 1.69, 1.93], [10.71, 3.95, 5.05], [2.65, 6.13, 1.94], [7.21, 9.96, 0.49], [4.95, 6.54, 4.17], [8.66, 4.66, 7.71]], "O": [[7.47, 2.86, 6.15], [0.0, 9.13, 1.39], [2.44, 9.53, 8.46], [7.31, 9.91, 4.63], [0.7, 4.32, 9.83], [4.87, 0.4, 7.8], [2.82, 4.05, 1.47], [7.04, 9.19, 7.1], [8.09, 8.92, 2.15], [7.72, 7.44, 5.22], [7.67, 2.6, 1.15], [1.18, 10.79, 0.07], [8.94, 6.5, 8.73], [0.63, 6.26, 1.76], [9.68, 2.82, 3.73], [5.78, 2.19, 9.51], [0.51, 7.61, 4.61], [7.23, 5.97, 10.92], [2.42, 1.34, 7.52], [6.59, 2.14, 3.64], [0.47, 0.48, 2.57], [10.08, 8.76, 6.47], [9.84, 9.27, 3.91], [10.56, 3.73, 7.19], [8.54, 3.47, 9.51], [9.09, 6.14, 3.26], [1.23, 5.33, 5.75], [2.81, 6.53, 4.01], [6.74, 5.33, 4.14], [1.11, 10.09, 5.19], [1.47, 2.71, 4.96], [6.43, 10.6, 9.62], [5.21, 8.3, 5.28], [2.5, 9.87, 2.27], [7.55, 8.35, 10.08], [4.03, 3.79, 3.82], [3.28, 1.51, 2.57], [2.95, 4.57, 8.05], [0.87, 6.79, 8.72], [11.01, 1.62, 9.26], [10.72, 2.81, 0.62], [3.58, 0.18, 5.48], [5.18, 2.96, 1.54], [4.68, 6.48, 2.09], [9.03, 5.23, 5.67], [10.04, 9.52, 8.96], [4.95, 4.94, 10.24], [8.38, 1.12, 8.22], [4.73, 7.46, 8.95], [2.15, 2.35, 10.39], [8.55, 0.39, 3.08], [2.5, 7.52, 6.44], [5.28, 8.99, 0.68], [2.68, 6.45, 10.76], [6.07, 0.46, 1.6], [6.62, 4.55, 8.05], [4.49, 2.55, 6.31], [4.64, 5.28, 5.9], [3.99, 0.34, 10.34], [9.64, 7.09, 0.12], [8.98, 0.24, 0.33], [9.77, 0.58, 6.01]], "Si": [[1.09, 10.32, 1.62], [3.84, 1.16, 6.79], [8.33, 6.93, 10.19], [10.89, 9.04, 5.12], [1.77, 6.79, 5.21], [8.4, 9.86, 3.41], [3.76, 3.07, 2.38], [6.44, 2.0, 2.02], [8.16, 6.03, 4.54], [6.75, 8.68, 5.58], [5.27, 0.66, 9.4], [0.56, 2.75, 10.32]], "Zn": [[0.99, 4.96, 7.9], [6.1, 8.84, 8.78], [6.93, 2.45, 7.94], [10.42, 7.84, 8.15], [10.22, 1.82, 7.47], [2.67, 7.7, 9.05], [8.9, 1.62, 10.02], [10.33, 10.01, 10.7]]}}, "density": {"method": "The volume that VASP's r²SCAN+rVV10 gave after the learned potential's quench.", "known_error": "It was 4% from the measured density (root mean square) in 45 oxide glasses and dense films.", "g_per_cm3": 5.14}, "thermal_conductivity": {"method": "Calculated by the harmonic theory of Allen and Feldman, in r²SCAN+rVV10 without spin, by our plane-wave PAW DFT code. That relaxed the cell's atoms again at its volume, to 0.003 eV/Å, and found its force constants by perturbation theory, at 500 eV and Γ. They were interpolated to 4×4×4 wavevectors, with the long-ranged forces of the Born charges. A mode's diffusivity sums its couplings to the others by the heat flux, and we gave that sum's delta function a Gaussian's standard deviation of 1.1 meV, which is four spacings of the lower half of the modes. The modes have Bose–Einstein statistics, and the structure is frozen at every temperature. Anharmonicity, the long free paths of sound waves, any electrons' heat and a film's interfaces are left out.", "known_error": "It usually reads low, and it failed its check on films. For about 55 bulk oxide glasses at room temperature, it gave a median 0.8 of the measured value, and 0.65 to 1.1 for eight in ten. About a quarter of those were measured as diffusivities, which we multiplied by our own heat capacities. For 19 oxide and nitride films the median was 0.8 too, but that range was 0.5 to 1.6, and it predicted the changes between one laboratory's films no better than assuming none. In–Zn and In–Ga–Zn oxides read 0.45 to 0.75, and no oxide of Hf or Zr could be checked. Other temperatures are nearly unchecked, and the cold values can be much lower still, as Si₃N₄'s was at 100 K.", "cautions": ["Some of these results are doubtful; see the notes after them."], "at_300_k_w_per_m_k": 0.643, "along_x_y_and_z_at_300_k_w_per_m_k": [0.652, 0.634, 0.642], "by_temperature_w_per_m_k": {"100 K": 0.38, "150 K": 0.488, "200 K": 0.559, "250 K": 0.608, "300 K": 0.643, "400 K": 0.687, "500 K": 0.713, "600 K": 0.728}, "notes_on_the_results": {"cautions": ["In this cell, some interpolated modes away from Γ are imaginary, and are left out."]}}, "dielectric_response": {"method": "Perturbation theory in r²SCAN+rVV10 by our DFT code, on a shifted 2×2×2 mesh, with the ions' part from the harmonic modes at Γ. One soft mode can dominate that part in a cell.", "known_error": "These weren't themselves checked against measurements. In 356 oxide cells both constants were a median 2% above those of a method in VASP, whose static constant erred by about 25% against measured oxides. That one was 1.6 to 1.8 times too high for five of nine films with much La or Zr, and only 0.4 to 0.6 of the four highest measured constants, those of Nb₂O₅, SrTa₂O₆, LaLuO₃ and a bismuth borate.", "electronic_dielectric_constant": 3.46, "static_dielectric_constant": 13.2, "mean_born_charges_e": {"In": 3.2, "O": -1.93, "Si": 3.25, "Zn": 2.06}}, "run_times": ["r²SCAN+rVV10 relaxation, perturbation theory with a field and Allen–Feldman sums in our DFT code (102 atoms): 565 s on 16 vCPUs (AMD EPYC)."]}